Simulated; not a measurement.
{"formula": "Ge", "space_group": "Fd-3m", "property": "sound speeds, the Debye temperature, and rough estimates of the thermal conductivity", "method": {"name": "Christoffel's equation for sound, starting from the crystal as relaxed in r²SCAN+D4", "program": "dft", "run_in": "r²SCAN+D4", "by_quantity": ["Debye temperature, longitudinal speed of sound, transverse speed of sound: r²SCAN+D4, from the elastic constants"], "in_general": "The elastic constants, from strained cells in the ground state's own method, give the speeds and the Debye temperature. Cahill's model gives the conductivity of a glass, and Slack's formula a rough one for the crystal, with no scattering calculated and the anharmonicity guessed from Poisson's ratio. In our test on 51 measured crystals, with r²SCAN's elastic constants, Slack's was typically off by a factor of 2.6, either way. The ground state's own program gives the stresses. Our own scripts fit the elastic constants to them, and apply the published formulas."}, "structure": {"origin_choice": 2, "cell": {"a": 5.654}, "sites": [["Ge", "8a", 0.125, 0.125, 0.125]], "relaxed_in": "r²SCAN+D4", "starting_structure": "a measured one from the Crystallography Open Database"}, "values": {"longitudinal_sound_speed_of_a_polycrystal_in_km/s": 5.26, "shear_sound_speed_of_a_polycrystal_in_km/s": 3.24, "Debye_mean_of_the_sound_speeds_in_km/s": 3.55, "highest_sound_speed_in_any_direction_in_km/s": 5.55, "lowest_sound_speed_in_any_direction_in_km/s": 2.79, "acoustic_impedance_of_a_polycrystal_in_MRayl": 28.1, "Debye_temperature_from_the_elastic_constants_in_K": 374, "least_lattice_thermal_conductivity_at_300_K_by_Cahill's_model_in_W/(m_K)": 0.75, "lattice_thermal_conductivity_at_300_K_by_Slack's_formula_in_W/(m_K)": 45.9}, "notes_on_the_results": {"notes": ["Sound, from the elastic constants by the DFT code's r²SCAN+D4: in a polycrystal 5.26 km/s lengthwise and 3.24 in shear, from a bulk modulus of 73.4 GPa, a shear modulus of 55.9 GPa and a density of 5.34 g/cm³. Its acoustic impedance is 28.1 MRayl.", "The three waves' speeds in km/s are 4.91, 3.58 and 3.58 along a. Over all directions they range from 2.79 to 5.55.", "Debye temperature: 374 K, from a mean speed of 3.55 km/s, which is over the single crystal's directions and weights the slowest waves most.", "Cahill's model gives 0.75 W/(m K) at 300 K for the conductivity that its lattice would have as a glass, which is roughly the least that it could have.", "Slack's formula gives 46 W/(m K) at 300 K, for 2 atoms in the primitive cell and a Grüneisen parameter of 1.27, which is only guessed from Poisson's ratio, 0.20. No scattering of phonons was calculated.", "A scan of these strained cells with the program dftd4 found no sharp step in D4."]}, "run_times": {"this_calculation": ["r²SCAN+D4 relaxation in a fixed cell for the elastic constants, 2 runs (2 atoms, 21×21×21 k-mesh, 2 steps): 14 to 47 s each on 16 vCPUs (Intel Xeon).", "r²SCAN+D4 relaxation in a fixed cell for the elastic constants (2 atoms, 21×21×21 k-mesh, 1 step): 7 s on 4 vCPUs (Intel Xeon).", "dftd4, D4 dispersion coefficients under strain (2 atoms): 1 s on 4 vCPUs (Intel Xeon).", "Together these used 17 vCPU-minutes."]}}